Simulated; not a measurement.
{"material": "amorphous Hf₅₃Al₃₄Sr₁₃ oxynitride with 46% N", "family": "amorphous high-κ oxides", "design": {"base": "Hf", "second": "Al", "second_percent": 34, "third": "Sr", "third_percent": 13, "fourth": null, "fourth_percent": 0, "nitrogen": 46}, "nominal_atomic_percent": {"Al": 14.27, "Hf": 22.25, "N": 26.69, "O": 31.33, "Sr": 5.46}, "method": "One cell of this glass, which learned potentials quenched from the melt and DFT then relaxed. One cell's values scatter about the glass's. Springs kept the hot anions from pairing. So fast a quench leaves more disorder than a real glass has, and the composition may really crystallise or unmix. VASP then calculated the cells in r²SCAN+rVV10 at one k-point, without spin. A learned potential proposes how the ions follow a strain or a field, and directions in which it slides are pinned. That can leave one cell's modulus a fifth too high. The moduli are Voigt's averages, an upper bound. Neighbours are counted within 1.32 times the cation's usual distance to its three nearest anions, and their means are over the cations. The mean bond length averages each kind of bond's median. The formation energy is from the elements' crystals and molecules, with no correction. The electrons' responses are plain r²SCAN's. The spectrum is of independent electrons on a finer mesh, with the empty bands raised by HSE06's shift. Tauc's line is fitted where α is 30,000 to 200,000 per cm, and no gap is given where it ends well below the cells' lowest transitions. The index is at 633 nm, from ε∞ in a finite field, with that spectrum's dispersion.", "check_against_measurements": {"summary": "Against measurements on dense films and bulk glasses of oxides and oxynitrides, this method's mean error, and its root-mean-square error in a change, were: density 1% low and 5% (45 cases); Young's modulus 18% low and 21% (29 cases); index 1% high and 3% (34 cases); dielectric constant κ 3% low and 37% (76 cases); Tauc gap 13% low and 23% (31 cases, and 1 with no value). Over amorphous materials of all sorts, they were 1% high and 2% for 50 bond lengths, and 1% high and 13% for 53 coordination numbers. No formation energy or thermal conductivity was compared.", "properties": {"density": {"bar": "met", "least_change_taken_as_resolved": "12%"}, "Young's modulus": {"bar": "missed, with an error in a change of 21% (23% among films), against a bar of 11% and 64% for predicting no change", "least_change_taken_as_resolved": "26%"}, "refractive index": {"bar": "missed, with an error in a change of 4.1% among films, against a bar of 3.5% and 19% for predicting no change", "least_change_taken_as_resolved": "7%"}, "dielectric constant κ": {"bar": "missed, with an error in a change of 37% (45% among films), against a bar of 15% and 90% for predicting no change", "least_change_taken_as_resolved": "57%"}, "Tauc gap": {"bar": "missed, with an error in a change of 23%, against a bar of 9% and 39% for predicting no change", "least_change_taken_as_resolved": "26%"}, "mean bond length": {"bar": "missed, with an error in a change of 2.7% among films, against a bar of 2% and 22% for predicting no change", "least_change_taken_as_resolved": "4%"}, "mean coordination number": {"bar": "missed, with an error in a change of 13% (15% among films), against a bar of 10% and 69% for predicting no change", "least_change_taken_as_resolved": "17%"}}}, "atoms_in_the_cell": {"Al": 14, "Hf": 21, "N": 26, "O": 30, "Sr": 6}, "density_g_per_cm3": 6.703, "youngs_modulus_gpa": 119.18, "mean_coordination": 5.024, "mean_bond_length_angstrom": 2.122, "formation_energy_ev_per_atom": -2.511, "static_dielectric_constant": 13.59, "refractive_index": 2.141, "tauc_gap_ev": 3.545, "bulk_modulus_gpa": 107.089, "shear_modulus_gpa": 45.332, "electronic_dielectric_constant": 4.359, "hse06_gap_between_levels_at_gamma_ev": 3.524, "failures": [], "structure_from_the_learned_potential": {"cubic_cell_side_angstrom": 11.084, "positions_angstrom": {"Al": [[10.665, 2.563, 10.928], [0.082, 4.089, 5.29], [8.446, 9.343, 0.655], [10.63, 4.432, 2.286], [4.756, 1.98, 2.472], [5.886, 2.104, 5.211], [6.057, 10.97, 0.561], [3.487, 10.826, 0.687], [6.613, 6.3, 10.848], [1.982, 1.401, 1.581], [2.473, 3.919, 3.171], [7.288, 7.901, 9.022], [2.649, 2.023, 6.249], [7.615, 0.686, 2.903]], "Hf": [[2.226, 0.612, 9.276], [6.014, 7.297, 4.719], [9.897, 9.876, 8.617], [7.037, 4.004, 2.523], [7.152, 2.986, 10.467], [1.53, 4.116, 8.335], [10.175, 6.886, 6.701], [4.432, 5.652, 9.105], [1.439, 5.728, 0.469], [4.194, 6.199, 2.265], [7.117, 4.797, 7.301], [3.575, 8.117, 10.869], [11.048, 1.48, 7.41], [4.263, 9.062, 7.552], [7.09, 9.658, 6.453], [3.982, 4.755, 5.827], [3.68, 3.458, 0.057], [8.416, 1.459, 5.849], [1.044, 9.771, 6.444], [1.835, 7.154, 8.199], [9.303, 9.39, 3.985]], "N": [[6.394, 2.024, 3.403], [2.514, 4.757, 10.007], [9.25, 0.351, 7.357], [4.801, 6.425, 0.203], [7.5, 10.627, 1.543], [2.981, 2.188, 2.936], [2.977, 1.484, 0.004], [7.835, 8.326, 4.841], [0.332, 5.731, 7.883], [2.816, 4.671, 1.534], [5.74, 5.727, 6.03], [3.095, 5.423, 7.517], [3.241, 5.343, 4.056], [8.939, 4.179, 2.826], [0.629, 10.817, 8.346], [3.814, 7.655, 8.938], [10.915, 8.876, 5.046], [8.928, 0.363, 4.13], [1.488, 0.653, 5.848], [6.536, 0.515, 6.02], [6.544, 6.145, 8.942], [5.343, 8.902, 5.817], [7.664, 7.849, 10.902], [4.285, 2.672, 5.782], [2.517, 8.445, 6.572], [0.33, 2.455, 9.183]], "O": [[7.293, 4.824, 0.545], [7.414, 3.183, 8.549], [4.606, 7.899, 3.34], [4.835, 9.712, 0.132], [0.029, 4.159, 0.566], [2.231, 10.72, 2.017], [5.375, 3.178, 1.283], [0.061, 6.168, 2.058], [1.51, 7.415, 10.304], [1.483, 3.462, 6.228], [8.702, 5.664, 6.826], [3.718, 10.845, 8.21], [10.152, 2.671, 5.768], [7.196, 3.151, 5.87], [2.434, 9.985, 10.556], [2.573, 7.421, 1.551], [9.663, 9.899, 10.552], [6.246, 1.167, 10.462], [10.886, 5.797, 5.152], [9.564, 8.844, 2.053], [0.668, 3.765, 3.57], [0.288, 1.59, 1.231], [8.603, 8.386, 7.838], [0.086, 8.394, 7.852], [2.78, 2.193, 8.055], [4.812, 0.344, 1.828], [8.922, 2.439, 10.997], [5.075, 3.724, 9.692], [6.289, 9.261, 8.329], [6.224, 5.794, 3.011]], "Sr": [[1.419, 7.126, 4.0], [5.353, 1.574, 8.174], [8.684, 6.611, 2.023], [0.16, 1.294, 3.798], [3.986, 10.16, 3.979], [0.573, 9.229, 0.801]]}}, "structure_relaxed_by_dft": {"cubic_cell_side_angstrom": 11.084, "positions_angstrom": {"Al": [[10.661, 2.552, 10.94], [0.079, 4.089, 5.286], [8.467, 9.342, 0.653], [10.635, 4.421, 2.287], [4.775, 1.982, 2.454], [5.879, 2.098, 5.211], [6.074, 10.95, 0.563], [3.501, 10.831, 0.68], [6.622, 6.302, 10.84], [1.995, 1.398, 1.579], [2.477, 3.923, 3.166], [7.295, 7.904, 9.016], [2.636, 2.033, 6.258], [7.619, 0.695, 2.907]], "Hf": [[2.212, 0.62, 9.282], [6.002, 7.274, 4.726], [9.884, 9.872, 8.608], [7.039, 4.01, 2.538], [7.138, 2.99, 10.489], [1.514, 4.117, 8.346], [10.172, 6.885, 6.69], [4.443, 5.656, 9.09], [1.436, 5.736, 0.476], [4.202, 6.217, 2.256], [7.127, 4.785, 7.304], [3.575, 8.123, 10.866], [11.04, 1.484, 7.421], [4.264, 9.07, 7.56], [7.096, 9.643, 6.445], [3.962, 4.749, 5.836], [3.675, 3.466, 0.063], [8.407, 1.461, 5.861], [1.039, 9.775, 6.439], [1.819, 7.164, 8.211], [9.29, 9.392, 3.961]], "N": [[6.398, 2.037, 3.403], [2.521, 4.774, 10.007], [9.246, 0.346, 7.351], [4.807, 6.432, 0.204], [7.519, 10.615, 1.56], [3.002, 2.2, 2.909], [2.989, 1.487, 11.084], [7.82, 8.325, 4.828], [0.317, 5.734, 7.892], [2.823, 4.687, 1.536], [5.726, 5.698, 6.041], [3.079, 5.42, 7.532], [3.25, 5.345, 4.053], [8.939, 4.169, 2.833], [0.615, 10.813, 8.342], [3.8, 7.652, 8.939], [10.901, 8.887, 5.033], [8.93, 0.362, 4.137], [1.465, 0.669, 5.861], [6.526, 0.504, 6.001], [6.556, 6.149, 8.943], [5.343, 8.893, 5.82], [7.674, 7.859, 10.896], [4.276, 2.669, 5.78], [2.514, 8.445, 6.572], [0.344, 2.431, 9.206]], "O": [[7.296, 4.833, 0.554], [7.414, 3.187, 8.569], [4.578, 7.895, 3.363], [4.842, 9.702, 0.13], [0.042, 4.143, 0.574], [2.247, 10.718, 2.016], [5.403, 3.177, 1.257], [0.059, 6.153, 2.063], [1.501, 7.435, 10.307], [1.472, 3.47, 6.235], [8.712, 5.64, 6.803], [3.707, 10.859, 8.195], [10.14, 2.677, 5.779], [7.176, 3.14, 5.902], [2.445, 9.996, 10.551], [2.575, 7.415, 1.542], [9.668, 9.909, 10.546], [6.259, 1.152, 10.467], [10.908, 5.806, 5.15], [9.579, 8.825, 2.042], [0.67, 3.757, 3.565], [0.296, 1.56, 1.225], [8.594, 8.393, 7.807], [0.075, 8.395, 7.828], [2.755, 2.197, 8.06], [4.83, 0.346, 1.815], [8.912, 2.453, 11.036], [5.079, 3.732, 9.691], [6.28, 9.256, 8.328], [6.23, 5.809, 3.014]], "Sr": [[1.432, 7.153, 3.982], [5.353, 1.569, 8.187], [8.686, 6.602, 2.014], [0.161, 1.277, 3.791], [4.023, 10.166, 3.987], [0.582, 9.247, 0.796]]}}, "run_times": ["melt and quench on the learned potential PET-MAD-S 1.6 (with VASP's single points, to correct its pressure), 6 runs (97 to 98 atoms): 6,287 to 7,925 s each on 4 vCPUs (AMD EPYC).", "r²SCAN+rVV10 relaxation in VASP, 6 runs (97 to 98 atoms): 258 to 473 s each on 16 vCPUs (AMD EPYC, Intel Xeon).", "r²SCAN response to a field in VASP, 4 runs (97 to 98 atoms): 763 to 1,381 s each on 16 vCPUs (AMD EPYC).", "r²SCAN+rVV10 force constants in VASP, 4 runs (97 to 98 atoms): 542 to 1,063 s each on 16 vCPUs (AMD EPYC, Intel Xeon).", "r²SCAN+rVV10 elastic constants in VASP, 6 runs (97 to 98 atoms): 796 to 1,650 s each on 16 vCPUs (AMD EPYC, Intel Xeon).", "HSE06 levels in VASP, 4 runs (97 to 98 atoms): 95 to 264 s each on 16 vCPUs (AMD EPYC, Intel Xeon).", "r²SCAN optical spectrum in VASP, 4 runs (97 to 98 atoms): 321 to 534 s each on 16 vCPUs (AMD EPYC)."]}